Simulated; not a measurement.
{"formula": "NiSn(PO4)2", "space_group": "P2_1/m", "property": "altermagnetism and spin splitting", "method": {"name": "r²SCAN+U (U = 2.4 eV on Ni)", "program": "dft", "known_error": "Its classing of a given order agreed with a second analysis for all 137 antiferromagnets in our tests, so it is as sure as the calculated order and structure."}, "notes": ["The values leave out spin–orbit coupling.", "The remaining notes are on the crystal's structure and ground state.", "In our tests on oxides of divalent Mn or Ni, the gap in r²SCAN with a U was mostly too narrow, by up to 1.8 eV.", "r²SCAN+U can choose the wrong magnetic order, or give one to a crystal that really has none."], "structure": {"cell": {"a": 4.856, "b": 5.828, "c": 9.839, "beta": 90.27}, "sites": [["Ni", "2e", 0.0725, 0.25, 0.2253], ["Sn", "2e", 0.4385, 0.25, 0.7258], ["P", "2e", 0.6142, 0.25, 0.4097], ["P", "2e", 0.8739, 0.25, 0.9144], ["O", "2e", 0.1822, 0.25, 0.8834], ["O", "2e", 0.309, 0.25, 0.3888], ["O", "2e", 0.6865, 0.25, 0.5618], ["O", "2e", 0.8291, 0.25, 0.0643], ["O", "4f", 0.2372, 0.5424, 0.6607], ["O", "4f", 0.2764, 0.5466, 0.1621]], "relaxed_in": "r²SCAN+U (U = 2.4 eV on Ni)", "starting_structure": "a calculated one from the Materials Project"}, "values": {"is_altermagnet": false, "largest_spin_moment_within_a_sphere_μB": 1.72}, "ground_state": {"method": "r²SCAN+U", "program": "dft", "energy_above_hull_meV_per_atom": 33, "magnetic_order": "antiferromagnetic"}, "notes_on_the_results": {"notes": ["In the calculated order, spins are parallel out to 4.86 Å, and opposed in half of the Ni–Ni pairs at 5.35 Å and in all at 5.83 Å. The real crystal's pattern can be another.", "It isn't an altermagnet, since a translation takes one spin's atoms to the other's, which makes the two spins' bands the same at every k-point. None of the orders that were searched is one."]}}